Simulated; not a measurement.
{"formula": "Li5Ni4MnO10", "space_group": "P-1", "property": "orbital make-up of the electronic states", "method": {"name": "r²SCAN+U (U = 2.4 eV on Ni and 1.7 eV on Mn), with Löwdin's projections of the states", "program": "our DFT code", "known_error": "In our tests on eleven compounds of Cr to Ni, VASP's U, which acts on other orbitals than our DFT code's, gave the d states 1 to 9 points more of the valence edge, in one made the lowest empty state another band's, and moved the d states' centre up by up to 0.4 eV and the anion's p down by up to 0.6 in the five where those were compared, while another choice of orbitals often changes a share by 10 to 60% of itself."}, "notes": ["Our DFT code projects the states on free atoms' orbitals, made orthogonal by Löwdin's method, and our own script averages over energy, so counts and shares are approximate.", "A shell's centre is the mean energy of the middle 80% of its filled states, over all its element's atoms, and its marks are the means around their 10% and 90% points. Its count includes its share of the bonds, so a formally empty shell has one too.", "What a shell has below the lowest energy that is counted, as in the 2s bands of N, O and F, is left out, so its count can be short.", "Energies are from the valence-band top, and states are counted down to −12 eV. A shell may have gaps between its marks, so its centre is a mean and needn't be a level. Weight in a distant band can pull a mark far out, and the centre too.", "The U lowers the filled states of the shell that it acts on and raises the empty ones, so these figures depend on its size.", "The shares of the highest filled and the lowest empty state are means over any states that are degenerate with them. Those within 0.3 eV can differ, since a flatter band nearby can outweigh that state.", "The rest of the states lies in shells that aren't named, such as most elements' outer s, or in no orbital, as between the atoms. Most metals' empty p shells aren't projected on, so their neighbours' counts and shares take in part of that weight.", "The remaining notes are on the crystal's structure and ground state.", "In our tests on oxides, the gap in r²SCAN with a U missed measured ones by 0.5 eV on average, and was about as often too wide as too narrow.", "r²SCAN+U can choose the wrong magnetic order, or give one to a crystal that really has none.", "With a U, an order of the d orbitals can distort a crystal far more than it really does."], "caution": "The crystal's structure or ground state is in some doubt; see the notes after the results.", "values": {"filled_shells": {"Ni 3d": {"electrons_per_atom": 8.1, "centre_eV": -3.47, "lower_mark_eV": -5.9, "upper_mark_eV": -1.3}, "Mn 3d": {"electrons_per_atom": 4.8, "centre_eV": -5.04, "lower_mark_eV": -7.1, "upper_mark_eV": -2.6}, "O 2p": {"electrons_per_atom": 5.1, "centre_eV": -3.58, "lower_mark_eV": -6.1, "upper_mark_eV": -1.2}}, "shares_within_0.3_eV_of_the_valence_band_top_percent": {"O 2p": 71, "Ni 3d": 27, "Mn 3d": 1, "the rest": 2}, "shares_within_0.3_eV_of_the_conduction_band_bottom_percent": {"O 2p": 52, "Ni 3d": 40, "Mn 3d": 1, "the rest": 6}, "shares_of_the_highest_filled_state_percent": {"O 2p": 71, "Ni 3d": 26, "the rest": 2}, "shares_of_the_lowest_empty_state_percent": {"O 2p": 47, "Ni 3d": 43, "Mn 3d": 2, "the rest": 8}, "other_spins_edge_below_the_valence_band_top_eV": 0.81, "other_spins_edge_above_the_conduction_band_bottom_eV": 1.39, "top_and_bottom_have_opposite_spins": false}, "structure": {"cell": {"a": 5.758, "b": 7.651, "c": 9.92, "alpha": 72.09, "beta": 74.98, "gamma": 55.25}, "sites": [["Li", "2i", 0.2429, 0.4052, 0.3957], ["Li", "2i", 0.2473, 0.2077, 0.1907], ["Li", "2i", 0.2566, 0.5924, 0.6081], ["Li", "2i", 0.2574, 0.7906, 0.8091], ["Li", "2i", 0.2617, 0.0026, 0.9943], ["Ni", "2i", 0.2436, 0.596, 0.1005], ["Ni", "2i", 0.246, 0.7974, 0.2969], ["Ni", "2i", 0.2531, 0.2048, 0.7017], ["Ni", "2i", 0.2545, 0.4045, 0.8986], ["Mn", "2i", 0.2517, 0.0004, 0.4999], ["O", "2i", 0.0125, 0.9074, 0.6302], ["O", "2i", 0.0179, 0.1249, 0.8405], ["O", "2i", 0.0212, 0.499, 0.7589], ["O", "2i", 0.0234, 0.6815, 0.9554], ["O", "2i", 0.0296, 0.2739, 0.5546], ["O", "2i", 0.4741, 0.5046, 0.2409], ["O", "2i", 0.4823, 0.3166, 0.0414], ["O", "2i", 0.4851, 0.1239, 0.8445], ["O", "2i", 0.4901, 0.0914, 0.3676], ["O", "2i", 0.4976, 0.7251, 0.443]], "relaxed_in": "r²SCAN+U (U = 2.4 eV on Ni and 1.7 eV on Mn)", "starting_structure": "a calculated one from the Materials Project"}, "ground_state": {"method": "r²SCAN+U", "program": "our DFT code", "energy_above_hull_meV_per_atom": 26, "magnetic_order": "ferromagnetic"}, "notes_on_the_results": {"notes": ["The remaining notes are on the crystal's structure and ground state.", "The crystal's relaxation began in space group P-1 with 20 atoms in the primitive cell, and didn't keep that symmetry.", "The electrons with a U may settle in several states, and this is the lowest that a search found in this cell."]}, "run_times": {"this_property": ["Our DFT code, r²SCAN+U single point with density of states (80 atoms, 36 k-points, 288-point k-mesh for the density of states, spin-polarised): 28 min on 16 vCPUs (Intel Xeon)."]}}